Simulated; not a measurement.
{"formula": "Ba2TiSe4", "space_group": "P2_1/m", "property": "Bader charges", "method": {"name": "r²SCAN+rVV10, with Bader's analysis of the density", "program": "our DFT code", "known_error": "In our tests on over 100 crystals, our DFT code's and VASP's mean charges of an element differed by 0.01 e in the median, and by about 0.3 e at most, in perchlorates, where our DFT code's match a calculation with all the electrons."}, "notes": ["Sites are numbered by element in the order of the structure's list, and are given only where an element's atoms differ by 0.05 e or more.", "A Bader charge is not an oxidation state: in a salt it's usually smaller, and in an alloy it also counts how the atoms share the space.", "Our own script averages the atoms' charges, and gives any maximum of the density on a bond between two like atoms of a non-metal or metalloid to those atoms.", "The remaining notes are on the crystal's structure and ground state.", "The gap in r²SCAN+rVV10 is typically 20 to 30% too narrow, by our tests."], "values": {"mean_charges_e": {"Ba": 1.48, "Ti": 1.64, "Se": -1.15}, "charges_of_unlike_sites_e": {"Se1": -1.18, "Se2": -1.19, "Se3": -1.11}, "mean_basin_volumes_Å3": {"Ba": 27.9, "Ti": 10.8, "Se": 37.6}}, "structure": {"cell": {"a": 7.06, "b": 7.023, "c": 9.27, "beta": 109.28}, "sites": [["Ba", "2e", 0.2087, 0.25, 0.0408], ["Ba", "2e", 0.2935, 0.25, 0.5792], ["Ti", "2e", 0.791, 0.25, 0.2096], ["Se", "2e", 0.5793, 0.25, 0.3633], ["Se", "2e", 0.6269, 0.25, 0.9398], ["Se", "4f", 0.0157, 0.5088, 0.2754]], "relaxed_in": "r²SCAN+rVV10", "starting_structure": "a calculated one from the Alexandria database"}, "ground_state": {"method": "r²SCAN+rVV10", "program": "our DFT code", "energy_above_hull_meV_per_atom": 0, "magnetic_order": "none"}, "run_times": {"this_property": ["Our DFT code, r²SCAN+rVV10 single point with Bader charges (14 atoms, 96 k-points): 18 s on 16 vCPUs (AMD EPYC)."]}}